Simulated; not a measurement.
{"material": "amorphous Zn₄₆Ga₂₃In₁₇W₁₄ oxide", "nominal_atomic_percent": {"Ga": 9.27, "In": 6.85, "O": 59.68, "W": 5.65, "Zn": 18.55}, "how_its_cells_were_made": "The learned potential PET-MAD-S 1.6 cooled 6 melts of about 100 atoms (starting temperature 2900 to 3500 K) at 63 to 78 K/ps, with its pressure corrected to DFT's, to 45% of their starting temperature, and then to 300 K in a few ps. VASP, in r²SCAN+rVV10 without spin, then relaxed each glass's atoms and volume at 0 K. Springs kept the hot anions from pairing. So fast a quench leaves more disorder than a real glass has, and the composition may really crystallise or unmix.", "cell": "Number 1 of 6. One cell's values scatter about the glass's.", "atoms_in_the_cell": {"Ga": 9, "In": 7, "O": 61, "W": 6, "Zn": 19}, "structure": {"method": "A learned potential's quench, last relaxed in r²SCAN+rVV10 by our DFT code.", "cubic_cell_side_angstrom": 10.803, "positions_angstrom": {"Ga": [[0.92, 10.77, 4.18], [7.75, 6.93, 3.83], [5.01, 3.26, 3.9], [10.17, 8.43, 5.3], [8.9, 1.17, 3.0], [7.46, 2.81, 5.08], [10.53, 2.47, 6.17], [2.2, 4.76, 6.9], [5.13, 0.71, 5.1]], "In": [[7.73, 4.08, 1.88], [5.86, 0.86, 1.51], [10.02, 5.32, 5.27], [1.99, 4.5, 2.43], [7.37, 6.44, 7.3], [1.22, 7.53, 7.98], [10.32, 6.5, 2.15]], "O": [[9.32, 2.79, 2.34], [0.33, 4.88, 1.08], [4.48, 7.51, 1.88], [9.22, 9.68, 6.19], [5.7, 2.55, 5.72], [9.57, 1.9, 10.26], [3.61, 0.27, 5.94], [4.69, 9.88, 9.24], [3.68, 8.26, 4.3], [2.51, 8.91, 10.41], [7.8, 6.68, 9.29], [8.39, 6.72, 5.57], [5.88, 6.85, 4.19], [9.54, 8.01, 3.6], [0.12, 7.04, 6.29], [8.85, 4.88, 7.73], [1.55, 2.46, 0.14], [3.93, 4.67, 3.54], [7.88, 0.21, 1.77], [7.41, 2.79, 8.45], [0.32, 7.2, 9.89], [3.05, 8.47, 7.58], [9.93, 1.71, 7.72], [8.75, 5.5, 3.16], [6.49, 0.63, 10.14], [0.91, 1.26, 5.49], [6.54, 8.76, 10.75], [1.12, 10.8, 0.54], [9.13, 3.39, 5.37], [8.53, 4.34, 10.52], [6.36, 8.39, 7.73], [7.82, 1.11, 4.51], [2.23, 5.62, 8.6], [4.87, 1.52, 3.41], [4.64, 3.49, 9.26], [9.79, 9.55, 0.35], [3.8, 1.21, 0.69], [0.07, 3.79, 9.05], [6.26, 2.85, 1.09], [1.15, 9.11, 5.01], [6.34, 0.24, 7.13], [8.24, 10.06, 8.92], [5.87, 9.84, 4.68], [7.08, 8.36, 2.77], [0.64, 4.1, 6.21], [2.83, 6.19, 5.93], [0.86, 5.81, 3.7], [5.47, 5.62, 7.04], [2.3, 0.01, 2.93], [1.66, 2.47, 2.66], [8.69, 7.25, 0.94], [0.86, 8.01, 1.53], [4.96, 9.9, 2.09], [3.3, 3.35, 6.71], [0.54, 9.51, 8.73], [6.72, 3.9, 3.77], [3.2, 4.94, 0.8], [6.47, 5.71, 1.14], [2.26, 1.15, 8.56], [5.01, 6.83, 9.87], [10.2, 10.73, 3.2]], "W": [[8.99, 3.55, 8.99], [6.41, 10.08, 8.62], [2.19, 1.12, 1.49], [0.65, 8.87, 10.78], [7.15, 7.09, 0.06], [5.22, 8.54, 3.24]], "Zn": [[8.89, 9.3, 2.2], [3.09, 9.28, 5.83], [2.75, 10.1, 8.79], [6.24, 2.61, 9.99], [0.91, 5.25, 10.07], [4.34, 8.46, 0.08], [4.68, 5.57, 1.85], [1.91, 7.21, 4.57], [4.61, 7.37, 8.02], [8.53, 0.31, 10.65], [4.58, 5.95, 5.23], [7.56, 10.24, 5.56], [5.12, 3.64, 7.35], [2.5, 1.63, 6.64], [0.52, 1.72, 9.27], [3.92, 5.24, 9.84], [10.52, 2.98, 0.85], [9.85, 10.47, 7.86], [3.22, 2.35, 9.77]]}}, "density": {"method": "The volume that VASP's r²SCAN+rVV10 gave after the learned potential's quench.", "known_error": "It was 4% from the measured density (root mean square) in 45 oxide glasses and dense films.", "g_per_cm3": 6.26}, "thermal_conductivity": {"method": "Calculated by the harmonic theory of Allen and Feldman, in r²SCAN+rVV10 without spin, by our plane-wave PAW DFT code. That relaxed the cell's atoms again at its volume, to 0.003 eV/Å, and found its force constants by perturbation theory, at 500 eV and Γ. They were interpolated to 4×4×4 wavevectors, with the long-ranged forces of the Born charges. A mode's diffusivity sums its couplings to the others by the heat flux, and we gave that sum's delta function a Gaussian's standard deviation of 0.94 meV, which is four spacings of the lower half of the modes. The modes have Bose–Einstein statistics, and the structure is frozen at every temperature. Anharmonicity, the long free paths of sound waves, any electrons' heat and a film's interfaces are left out.", "known_error": "It usually reads low, and it failed its check on films. For about 55 bulk oxide glasses at room temperature, it gave a median 0.8 of the measured value, and 0.65 to 1.1 for eight in ten. About a quarter of those were measured as diffusivities, which we multiplied by our own heat capacities. For 19 oxide and nitride films the median was 0.8 too, but that range was 0.5 to 1.6, and it predicted the changes between one laboratory's films no better than assuming none. In–Zn and In–Ga–Zn oxides read 0.45 to 0.75, and no oxide of Hf or Zr could be checked. Other temperatures are nearly unchecked, and the cold values can be much lower still, as Si₃N₄'s was at 100 K.", "at_300_k_w_per_m_k": 0.745, "along_x_y_and_z_at_300_k_w_per_m_k": [0.781, 0.748, 0.706], "by_temperature_w_per_m_k": {"100 K": 0.445, "150 K": 0.569, "200 K": 0.65, "250 K": 0.706, "300 K": 0.745, "400 K": 0.794, "500 K": 0.821, "600 K": 0.837}}, "dielectric_response": {"method": "Perturbation theory in r²SCAN+rVV10 by our DFT code, on a shifted 2×2×2 mesh, with the ions' part from the harmonic modes at Γ. One soft mode can dominate that part in a cell.", "known_error": "These weren't themselves checked against measurements. In 356 oxide cells both constants were a median 2% above those of a method in VASP, whose static constant erred by about 25% against measured oxides. That one was 1.6 to 1.8 times too high for five of nine films with much La or Zr, and only 0.4 to 0.6 of the four highest measured constants, those of Nb₂O₅, SrTa₂O₆, LaLuO₃ and a bismuth borate.", "electronic_dielectric_constant": 4.18, "static_dielectric_constant": 16.5, "mean_born_charges_e": {"Ga": 2.92, "In": 3.5, "O": -2.11, "W": 5.94, "Zn": 2.23}}, "run_times": ["r²SCAN+rVV10 relaxation, perturbation theory with a field and Allen–Feldman sums in our DFT code (102 atoms): 767 s on 16 vCPUs (AMD EPYC)."]}